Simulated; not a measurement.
{"formula": "Ni7PdSi8", "space_group": "P-1", "property": "phonon spectrum", "method": {"name": "harmonic phonons by finite displacements in r²SCAN", "program": "The DFT code for the forces and phonopy 4.13 for the interpolation, with our own scripts for the force constants and sums", "known_error": "In our tests on crystals that r²SCAN makes metals without moments, the entropy at 298 K was typically 2% from the measured one and at worst 13% too low (13 crystals), the highest optical frequency at Γ, without any longitudinal shift, typically 4% and at worst 14% (14), and the zone's boundary wasn't tested."}, "notes": ["The force constants are from frozen waves at 8 distinct wavevectors, on a superlattice that is at least 15 Å across.", "The k-mesh stands for a supercell 41 Å across, and not the 48 or more that we aim at in a metal, to keep within our limits on one calculation's memory and time.", "The electrons are smeared by 0.15 eV, which weakens any anomaly that comes from the Fermi surface.", "The sums over the modes are given whether or not the crystal survives to each temperature, and leave out anharmonicity, thermal expansion and the electrons' part.", "The k-points can move a metal's low modes far: in our tests a denser mesh raised one by half in one metal, and made a large imaginary one real in another.", "An instability that the Fermi surface causes between the calculated wavevectors could be missed, as could a weak one to a uniform strain.", "The Debye temperature is that of a Debye spectrum with the same mean frequency, and can lie far from the usual one, which rests on the sound waves.", "The dispersion's lines are in the reciprocal axes of the conventional cell, and run from Γ up to the wave that doubles the primitive cell. A point with * is interpolated, which is least sure for the lowest branches, and can make a real mode imaginary. Only the lowest and the highest modes are listed, and … stands for the rest.", "Wavevectors q are in the reciprocal axes of the conventional cell."], "values": {"has_imaginary_modes": false, "highest_frequency_cm-1": 420, "optical_frequencies_at_gamma_cm-1": [109, 122, 126, 135, 137, 137, 139, 141, 142, 147, 147, 147, 149, 154, 155, 156, 157, 159, 160, 166, 170, 170, 176, 177, 177, 180, 187, 189, 196, 201, 201, 205, 210, 211, 217, 218, 220, 221, 222, 223, 225, 227, 229, 232, 242, 245, 254, 269, 272, 273, 275, 280, 282, 282, 284, 287, 292, 293, 302, 302, 305, 320, 322, 326, 330, 338, 339, 344, 346, 348, 348, 352, 353, 357, 363, 365, 370, 370, 372, 375, 377, 379, 383, 383, 384, 386, 386, 394, 395, 398, 401, 414, 419], "frequencies_at_zone_boundary_cm-1": {"q = (0, 1/2, 1/2)": [77, 81, 86, 89, 100, 112, 124, 128, 135, 139, 141, 146, 146, 148, 149, 151, 152, 154, 157, 158, 163, 165, 169, 170, 171, 175, 176, 182, 185, 188, 191, 197, 203, 204, 204, 206, 207, 211, 215, 216, 220, 221, 222, 225, 229, 233, 235, 236, 237, 242, 265, 268, 272, 275, 276, 283, 284, 286, 290, 294, 295, 298, 304, 309, 317, 323, 323, 330, 333, 337, 338, 344, 347, 348, 348, 352, 360, 362, 368, 371, 371, 375, 377, 378, 378, 382, 382, 383, 386, 388, 390, 393, 398, 402, 414, 415], "q = (1/2, 0, 0)": [77, 80, 86, 92, 107, 112, 116, 127, 135, 136, 137, 141, 146, 148, 149, 151, 152, 153, 154, 160, 162, 165, 172, 172, 176, 177, 179, 183, 188, 191, 192, 192, 199, 205, 206, 206, 208, 210, 212, 216, 219, 221, 224, 225, 230, 230, 234, 238, 240, 246, 266, 269, 270, 273, 273, 280, 281, 284, 287, 293, 298, 301, 303, 310, 316, 325, 326, 326, 335, 337, 342, 343, 346, 350, 352, 355, 359, 363, 369, 371, 372, 373, 373, 376, 378, 381, 383, 385, 386, 388, 388, 395, 396, 401, 412, 412], "q = (1/2, 0, 1/2)": [78, 78, 89, 90, 105, 114, 121, 124, 133, 138, 140, 140, 145, 147, 148, 149, 150, 152, 157, 157, 163, 165, 167, 175, 178, 179, 181, 181, 188, 191, 192, 196, 198, 202, 205, 208, 208, 210, 213, 213, 220, 222, 223, 224, 229, 230, 236, 238, 238, 251, 265, 265, 267, 271, 277, 278, 284, 285, 291, 294, 298, 299, 305, 309, 316, 324, 327, 330, 333, 334, 344, 345, 346, 349, 351, 355, 357, 363, 368, 369, 372, 373, 375, 375, 381, 381, 383, 384, 385, 387, 389, 397, 398, 398, 408, 416], "q = (0, 1/2, 0)": [79, 79, 85, 89, 99, 117, 122, 129, 135, 139, 144, 145, 145, 146, 149, 150, 152, 153, 156, 156, 164, 165, 165, 170, 175, 178, 179, 181, 187, 188, 191, 193, 200, 204, 204, 207, 209, 214, 215, 216, 217, 219, 224, 228, 230, 231, 235, 236, 239, 243, 261, 263, 276, 278, 280, 283, 284, 286, 286, 292, 294, 302, 302, 309, 317, 324, 326, 328, 332, 335, 339, 345, 346, 349, 350, 352, 359, 363, 368, 369, 370, 373, 375, 378, 379, 382, 383, 386, 386, 389, 390, 392, 399, 401, 408, 419], "q = (1/2, 1/2, 0)": [87, 93, 97, 99, 104, 110, 115, 117, 119, 123, 134, 135, 137, 140, 142, 145, 157, 158, 163, 166, 167, 168, 171, 174, 174, 180, 183, 186, 187, 193, 194, 198, 201, 202, 206, 208, 209, 210, 212, 214, 219, 224, 225, 227, 231, 234, 235, 237, 242, 242, 259, 264, 266, 270, 276, 276, 281, 286, 289, 293, 297, 299, 304, 314, 314, 318, 326, 327, 339, 341, 344, 345, 346, 347, 350, 354, 357, 360, 364, 369, 374, 375, 377, 379, 379, 381, 385, 386, 386, 389, 391, 399, 400, 403, 410, 420], "q = (1/2, 1/2, 1/2)": [95, 99, 101, 102, 115, 120, 122, 125, 127, 130, 132, 135, 136, 138, 140, 145, 156, 160, 167, 167, 170, 172, 173, 174, 176, 178, 187, 188, 191, 195, 196, 197, 197, 201, 204, 207, 208, 211, 213, 216, 218, 218, 224, 225, 227, 228, 234, 236, 240, 245, 265, 265, 268, 274, 278, 280, 282, 287, 287, 290, 294, 299, 304, 309, 311, 315, 327, 328, 331, 332, 334, 337, 351, 356, 358, 360, 361, 367, 369, 370, 371, 372, 376, 377, 377, 381, 381, 382, 385, 388, 388, 396, 398, 400, 414, 414], "q = (0, 0, 1/2)": [97, 97, 102, 105, 113, 116, 127, 129, 132, 133, 134, 138, 140, 142, 146, 146, 147, 149, 150, 152, 152, 153, 162, 162, 171, 171, 178, 180, 186, 187, 188, 192, 197, 200, 201, 203, 210, 210, 214, 216, 221, 221, 227, 228, 230, 230, 235, 237, 243, 243, 263, 264, 272, 274, 280, 281, 284, 291, 292, 297, 297, 302, 309, 312, 313, 319, 324, 327, 336, 337, 340, 342, 350, 350, 352, 356, 357, 360, 365, 366, 367, 372, 376, 377, 379, 382, 384, 385, 386, 388, 389, 393, 395, 402, 406, 416]}, "dispersion_cm-1": {"(ζ, 0, 0)": {"ζ = 0": [0, 0, 0, 109, 122, 126, 135, 137, 137, 139, 141, 142, 147, 147, 147, 149, 154, "…", 395, 398, 401, 414, 419], "ζ = 1/4*": [42, 47, 88, 104, 113, 120, 122, 126, 132, 135, 137, 140, 142, 145, 146, "…", 396, 397, 401, 413, 416], "ζ = 1/2": [77, 80, 86, 92, 107, 112, 116, 127, 135, 136, 137, 141, 146, 148, 149, "…", 388, 395, 396, 401, 412, 412]}, "(0, ζ, 0)": {"ζ = 0": [0, 0, 0, 109, 122, 126, 135, 137, 137, 139, 141, 142, 147, 147, 147, 149, 154, "…", 395, 398, 401, 414, 419], "ζ = 1/4*": [42, 46, 89, 102, 111, 118, 122, 128, 135, 137, 139, 143, 145, 146, 147, "…", 394, 399, 401, 412, 419], "ζ = 1/2": [79, 79, 85, 89, 99, 117, 122, 129, 135, 139, 144, 145, 145, 146, 149, 150, "…", 392, 399, 401, 408, 419]}, "(0, 0, ζ)": {"ζ = 0": [0, 0, 0, 109, 122, 126, 135, 137, 137, 139, 141, 142, 147, 147, 147, 149, 154, "…", 395, 398, 401, 414, 419], "ζ = 1/4*": [50, 54, 73, 111, 121, 128, 132, 133, 135, 137, 139, 140, 142, 144, 146, "…", 393, 398, 401, 411, 417], "ζ = 1/2": [97, 97, 102, 105, 113, 116, 127, 129, 132, 133, 134, 138, 140, 142, 146, "…", 393, 395, 402, 406, 416]}}, "density_of_states": {"bin_width_cm-1": 25, "percent_of_modes": [0, 0, 1, 2, 5, 8, 9, 9, 11, 7, 4, 8, 5, 8, 9, 11, 3]}, "mean_frequency_cm-1": 254, "mean_frequency_by_element_cm-1": {"Ni": 207, "Pd": 164, "Si": 307}, "debye_temperature_of_the_mean_frequency_K": 487, "widest_gap_cm-1": 0, "zero_point_energy_meV_per_atom": 47.2, "vibrational_free_energy_meV_per_atom": {"50 K": 47, "100 K": 46, "200 K": 35, "298 K": 15, "600 K": -87, "1000 K": -280}, "vibrational_entropy_J_per_K_mol_atoms": {"50 K": 1.0, "100 K": 5.2, "200 K": 15.4, "298 K": 23.6, "600 K": 39.8, "1000 K": 52.3}, "isochoric_heat_capacity_J_per_K_mol_atoms": {"50 K": 2.9, "100 K": 10.2, "200 K": 18.8, "298 K": 21.8, "600 K": 24.1, "1000 K": 24.6}, "isochoric_specific_heat_at_298_K_J_per_g_K": 0.47, "mean_on_site_force_constant_N_per_m": {"Ni": 166, "Pd": 202, "Si": 167}, "rms_displacement_along_one_axis_at_298_K_Å": {"Ni": 0.068, "Pd": 0.065, "Si": 0.071}, "rms_displacement_along_one_axis_at_0_K_Å": {"Ni": 0.04, "Pd": 0.034, "Si": 0.047}, "rms_displacement_by_axis_at_298_K_Å": {"Ni": {"a": 0.065, "b": 0.064, "c": 0.072}, "Pd": {"a": 0.061, "b": 0.061, "c": 0.069}, "Si": {"a": 0.072, "b": 0.072, "c": 0.07}}}, "structure": {"cell": {"a": 7.653, "b": 7.67, "c": 8.481, "alpha": 114.39, "beta": 114.27, "gamma": 94.95}, "sites": [["Ni", "2i", 0.029, 0.3393, 0.3773], ["Ni", "2i", 0.1616, 0.9668, 0.6213], ["Ni", "2i", 0.2247, 0.9147, 0.1267], ["Ni", "2i", 0.2777, 0.5907, 0.8701], ["Ni", "2i", 0.3405, 0.5273, 0.3751], ["Ni", "2i", 0.4137, 0.2195, 0.1277], ["Ni", "2i", 0.4686, 0.1564, 0.6196], ["Pd", "2i", 0.0921, 0.2783, 0.8748], ["Si", "2i", 0.064, 0.6349, 0.382], ["Si", "2i", 0.1118, 0.1894, 0.1309], ["Si", "2i", 0.1414, 0.0673, 0.3821], ["Si", "2i", 0.2111, 0.622, 0.1345], ["Si", "2i", 0.3063, 0.8897, 0.8744], ["Si", "2i", 0.3629, 0.4448, 0.6257], ["Si", "2i", 0.4016, 0.3053, 0.8747], ["Si", "2i", 0.4418, 0.8598, 0.6236]], "relaxed_in": "r²SCAN", "starting_structure": "an ordered model of a disordered alloy, made by putting other elements into a structure from the Materials Project or the Crystallography Open Database and relaxing it with the learned potential PET-OMat"}, "ground_state": {"method": "r²SCAN", "program": "dft", "energy_above_hull_meV_per_atom": 21, "magnetic_order": "none"}, "notes_on_the_results": {"notes": ["The zone's boundary is listed only where a wave doubles the cell. The softest mode there has 41% of its kinetic energy on Ni, 32% on Pd and 26% on Si. Pd moves furthest.", "The spectrum has no gap wider than 6 cm⁻¹."]}, "run_times": {"this_property": ["r²SCAN single point, 31 runs (32 atoms, 192 k-points): 2.4 to 10 min each on 4 vCPUs, summing to 2.5 h.", "r²SCAN single point, 282 runs: from 55 s (32 atoms, 192 k-points) to 14 min (64 atoms, 96 k-points) on 16 vCPUs, summing to 17 h.", "r²SCAN single point, 120 runs: from 5 s (32 atoms, 192 k-points) to 8 s (64 atoms, 96 k-points) on one H100 GPU, summing to 13 min.", "phonopy, phonon spectrum and thermal properties from given force constants (32 atoms): 3 s on 4 vCPUs (AMD EPYC).", "phonopy, phonon density of states from given force constants (32 atoms): 2 s on 4 vCPUs (AMD EPYC).", "phonopy, phonon dispersion from given force constants (32 atoms): 2 s on 4 vCPUs (Intel Xeon).", "Together these used 276 vCPU-hours and 13 min of an H100."]}}